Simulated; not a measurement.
{"formula": "BaZrV2O8", "space_group": "P-3m1", "property": "band gap", "method": {"name": "HSE06, without phonons or spin–orbit coupling, but for the values that name the coupling", "program": "dft"}, "values": {"band_gap_eV": 4.55, "gap_type": "direct", "valence_top_at": "Γ", "conduction_bottom_at": "Γ", "least_direct_gap_eV": 4.55, "band_gap_with_spin_orbit_eV": 4.53}, "structure": {"cell": {"a": 5.627, "c": 7.311}, "sites": [["Ba", "1a", 0, 0, 0], ["Zr", "1b", 0, 0, 0.5], ["V", "2d", "1/3", "2/3", 0.2462], ["O", "2d", "1/3", "2/3", 0.0217], ["O", "6i", 0.1648, 0.8352, 0.3196]], "relaxed_in": "r²SCAN", "starting_structure": "a calculated one, made by putting other elements into a structure from the Materials Project or the Crystallography Open Database and relaxing it with the learned potential PET-OMat"}, "ground_state": {"method": "r²SCAN", "program": "dft", "energy_above_hull_meV_per_atom": 0, "band_gap_eV": 3.44, "magnetic_order": "none"}, "notes_on_the_results": {"notes": ["The gap with spin–orbit coupling is HSE06's, less the 0.02 eV that the coupling takes from the gap in r²SCAN on this structure."], "on_the_method": {"known_error": "In our tests on 35 oxides of early transition metals to which it gave over 4 eV, HSE06's gap was always wider than the measured one, mostly an edge of absorption, by 1.0 eV on average."}}, "run_times": {"this_property": ["HSE06 single point with band energies (12 atoms, 36 k-points, bands at 3 k-points): 20 s on 16 vCPUs (AMD EPYC).", "r²SCAN+SOC single point with band energies (12 atoms, 4×4×4 k-mesh, with a search for the band edges over many further k-points): 11 s on 16 vCPUs (AMD EPYC).", "Together these used 8.3 vCPU-minutes.", "Of these, the runs added for a study of the band edges with spin–orbit coupling (methods run: r²SCAN+SOC) used 2.9 vCPU-minutes.", "A calculation may also rest on runs that weren't added for it."]}}